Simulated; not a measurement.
{"formula": "Pt2TeS6", "space_group": "P-31m", "property": "optical response and colour of a metal", "method": {"name": "r²SCAN+rVV10", "program": "dft", "known_error": "In our tests on 21 metals, its reflectance near 633 nm missed the measured one by 4 percentage points in the median, but by 19 to 28 in copper, TiN and AuAl₂, and in an earlier test by 38 in VN."}, "notes": ["The spectrum is that of independent particles, without local fields or spin–orbit coupling. The free electrons' damping isn't calculated, but taken as 0.1 eV. The transitions between bands are smeared by 0.1 eV, and their lifetimes, which would smooth peaks and dips, are left out.", "A reflectance is a flat surface's at normal incidence, and the colour is that of its mirror reflection in daylight. They and ε are means over polarisations. The film is free-standing and has that mean ε, and the sunlight is AM1.5G. The sphere is far smaller than the wavelength, and a value for a range is a mean over photon energy.", "Local fields would change ε most for light polarised perpendicular to its layers."], "caution": "Some of these results are doubtful; see the notes after them.", "structure": {"cell": {"a": 6.214, "c": 5.688}, "sites": [["Pt", "2c", "1/3", "2/3", 0], ["Te", "1a", 0, 0, 0], ["S", "6k", 0.362, 0, 0.2398]], "relaxed_in": "r²SCAN+rVV10", "starting_structure": "a calculated one from the Alexandria database"}, "values": {"unscreened_plasma_energy_of_free_electrons_eV": null, "polarisation_of_plasmon_and_onset": "none, as they are those of the mean ε", "lowest_plasmon_eV": null, "interband_onset_eV": 0.54, "reflectance_percent": {"450 nm": 48, "550 nm": 45, "633 nm": 44, "650 nm": 43}, "permittivity_at_633_nm": {"ε1": 23, "ε2": 7.4}, "interband_ε2": {"0.5 eV": 0.43, "0.75 eV": 7.6, "1 eV": 8.6, "1.25 eV": 5.9, "1.5 eV": 7.1, "2 eV": 9.3, "3 eV": 23, "5 eV": 7.6}, "colour_CIELAB": {"L*": 73, "a*": 0, "b*": -3, "C*": 3}, "sunlight_absorbed_by_an_opaque_piece_percent": 59, "daylight_through_a_10_nm_film_percent": 26, "width_of_hyperbolic_range_eV": 0.0, "absorption_of_a_small_sphere_in_water_um2_per_um3": {"400 to 700 nm": 6.5, "700 to 1350 nm": 2.5}, "mean_interband_ε2_from_800_to_2500_nm": 6.7}, "ground_state": {"method": "r²SCAN+rVV10", "program": "dft", "energy_above_hull_meV_per_atom": 97, "magnetic_order": "none"}, "notes_on_the_results": {"notes": ["In this method it is a semimetal, whose few free carriers depend on how the Fermi level is smeared. Their plasma energy comes out about 0.6 eV, which is too rough to count as a value, and the plasmon gets none either.", "Up to 8 eV, the mean ε₂ of the transitions between bands has local peaks of 8.9 at 0.9 eV, 25 at 2.9 eV and 6.0 at 6.7 eV. It first reaches 1 at 0.54 eV.", "At 633 nm, depending on the polarisation, it reflects 45% across c and 42% along c, a contrast of 3 points.", "Between 0.5 and 5 eV, a small sphere of it in water absorbs with its most prominent peak at 1.48 eV, where its cross-section for each volume is 4.3 μm² per μm³ and ε is 8.5 + 5.3i for the polarisation that absorbs most. By 5 eV that cross-section has risen further, to 62. The sphere's plasmon needs ε₁ near −3.5 and a small ε₂.", "From 3.61 eV to 6.08 eV, ε₁ is negative for one polarisation and positive for another, and that is the widest of several such stretches. But to count as hyperbolic it has to be larger in size than ε₂ in both, and no such range is 0.05 eV wide. Within that stretch it comes nearest at 5.47 eV, where ε is −1.9 + 4.3i across c and 2.3 + 5.3i along c.", "The remaining notes are on the crystal's structure and ground state.", "The ground state's bands, in r²SCAN+rVV10, touch or overlap only slightly, and that functional can close a real gap."]}, "run_times": {"this_property": ["r²SCAN+rVV10 single point with independent-particle optics (9 atoms, 392 k-points, 111 bands, k·p interpolation between the k-points): 55 s on 4 vCPUs (AMD EPYC)."]}}